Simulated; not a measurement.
{"formula": "SrZnAsH", "space_group": "P4/nmm", "property": "orbital make-up of the electronic states", "method": {"name": "r²SCAN, with Löwdin's projections of the states", "program": "our DFT code", "known_error": "In our tests on 61 crystals, our DFT code and VASP agreed within 0.05 eV on a centre and 1 point on a share nine times in ten, but another choice of orbitals often changes a share by 10 to 60% of itself, and typically moves a centre by 0.1 eV, or by 0.3 for an early metal's d and 0.7 for a metal's p."}, "notes": ["Our DFT code projects the states on free atoms' orbitals, made orthogonal by Löwdin's method, and our own script averages over energy, so counts and shares are approximate.", "A shell's centre is the mean energy of the middle 80% of its filled states, over all its element's atoms, and its marks are the means around their 10% and 90% points. Its count includes its share of the bonds, so a formally empty shell has one too.", "In our tests against measurement (in arXiv:1505.05245 and arXiv:2007.11150), r²SCAN put the d states of Zn and Cd 1.6 to 3.2 eV too high.", "Energies are from the valence-band top, and states are counted down to −12 eV, or −17 for Zn 3d, As 4s and As 4p. A shell may have gaps between its marks, so its centre is a mean and needn't be a level. Weight in a distant band can pull a mark far out, and the centre too.", "The shares of the highest filled and the lowest empty state are means over any states that are degenerate with them. Those within 0.3 eV can differ, since a flatter band nearby can outweigh that state.", "The empty d shell of Sr is projected on for the shares, and not for the counts.", "The d shell of Sr is wide enough to take in part of the neighbours' states, so its weight in the filled states can be too high."], "caution": "Some of these results are doubtful; see the notes after them.", "structure": {"origin_choice": 2, "cell": {"a": 4.105, "c": 8.965}, "sites": [["Sr", "2c", 0.25, 0.25, 0.3462], ["Zn", "2a", 0.75, 0.25, 0], ["As", "2c", 0.25, 0.25, 0.8287], ["H", "2b", 0.75, 0.25, 0.5]], "relaxed_in": "r²SCAN", "starting_structure": "a calculated one, made by putting other elements into a structure from the Materials Project or the Crystallography Open Database and relaxing it with the learned potential PET-OMat"}, "values": {"filled_shells": {"Zn 3d": {"electrons_per_atom": 10.0, "centre_eV": -7.27, "lower_mark_eV": -7.6, "upper_mark_eV": -7.0}, "As 4s": {"electrons_per_atom": 1.8, "centre_eV": -10.55, "lower_mark_eV": -11.6, "upper_mark_eV": -5.5}, "As 4p": {"electrons_per_atom": 4.7, "centre_eV": -2.41, "lower_mark_eV": -5.2, "upper_mark_eV": -0.7}, "H 1s": {"electrons_per_atom": 1.6, "centre_eV": -2.7, "lower_mark_eV": -3.7, "upper_mark_eV": -1.9}}, "shares_within_0.3_eV_of_the_valence_band_top_percent": {"As 4p": 84, "Sr 4d": 7, "Zn 3d": 4, "H 1s": 3, "the rest": 2}, "shares_within_0.3_eV_of_the_conduction_band_bottom_percent": {"Sr 4d": 23, "As 4p": 3, "H 1s": 1, "Zn 3d": 1, "the rest": 72}, "shares_of_the_highest_filled_state_percent": {"As 4p": 89, "Sr 4d": 6, "Zn 3d": 4, "the rest": 1}, "shares_of_the_lowest_empty_state_percent": {"Sr 4d": 27, "Zn 3d": 1, "the rest": 73}}, "ground_state": {"method": "r²SCAN", "program": "our DFT code", "energy_above_hull_meV_per_atom": 64, "magnetic_order": "none"}, "notes_on_the_results": {"notes": ["The rest of the states lies in shells that aren't named, such as most elements' outer s, or in no orbital, as between the atoms. At the conduction-band bottom it is so large that the named shells are a poor description. Most metals' empty p shells aren't projected on, so their neighbours' counts and shares take in part of that weight.", "The remaining notes are on the crystal's structure and ground state.", "The crystal lies 64 meV per atom above another structure of this formula, one from Alexandria in space group P3m1.", "At its size, the gap in r²SCAN is typically 20 to 40% too narrow, by our tests, and can be under half the real one."]}, "run_times": {"this_property": ["Our DFT code, r²SCAN single point with density of states, 2 runs (8 atoms, 108 k-points, 1,372-point k-mesh for the density of states): 5 s each on 16 vCPUs (AMD EPYC).", "Of these, the runs added for the analysis of the shells (methods run: r²SCAN) used 80 vCPU-seconds.", "Of these, the runs added for the analysis of the band edges (methods run: r²SCAN) used 80 vCPU-seconds.", "A calculation may also rest on runs that weren't added for it."]}}